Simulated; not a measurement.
{"formula": "Na2CeSnI8", "space_group": "P2/m", "property": "Bader charges", "method": {"name": "r²SCAN+rVV10, with Bader's analysis of the density", "program": "our DFT code", "known_error": "In our tests on over 100 crystals, our DFT code's and VASP's mean charges of an element differed by 0.01 e in the median, and by about 0.3 e at most, in perchlorates, where our DFT code's match a calculation with all the electrons."}, "notes": ["Sites are numbered by element in the order of the structure's list, and are given only where an element's atoms differ by 0.05 e or more.", "A Bader charge is not an oxidation state: in a salt it's usually smaller, and in an alloy it also counts how the atoms share the space.", "Our own script averages the atoms' charges, and gives any maximum of the density on a bond between two like atoms of a non-metal or metalloid to those atoms.", "Electrons between the atoms, as in an electride, count as an atom's unless the density has a maximum there.", "The values leave out spin–orbit coupling.", "The remaining notes are on the crystal's structure and ground state.", "r²SCAN leaves the 4f electron of trivalent Ce at the Fermi level, which can make an insulator a metal. A partly filled 4f shell has several states in r²SCAN, and a calculation can end in one that is up to 0.1 eV per atom above the lowest.", "Without a U, r²SCAN+rVV10 can turn an insulating oxide or halide with moments into a metal.", "r²SCAN+rVV10 can give a metal moments that are too large, or that the real one lacks, and can choose the wrong order."], "caution": "The crystal's structure or ground state is in some doubt; see the notes after the results.", "structure": {"cell": {"a": 7.037, "b": 9.209, "c": 7.495, "beta": 92.83}, "sites": [["Na", "2i", 0, 0.2505, 0], ["Ce", "1g", 0.5, 0, 0.5], ["Sn", "1h", 0.5, 0.5, 0.5], ["I", "2m", 0.2496, 0, 0.1567], ["I", "2n", 0.2441, 0.5, 0.1667], ["I", "4o", 0.2585, 0.252, 0.6521]], "relaxed_in": "r²SCAN+rVV10", "starting_structure": "a calculated one from the Alexandria database"}, "values": {"mean_charges_e": {"Na": 0.86, "Ce": 1.87, "Sn": 1.09, "I": -0.59}, "charges_of_unlike_sites_e": {"I1": -0.67, "I2": -0.56, "I3": -0.55}, "mean_basin_volumes_Å3": {"Na": 10.0, "Ce": 21.7, "Sn": 22.8, "I": 52.1}}, "ground_state": {"method": "r²SCAN+rVV10", "program": "our DFT code", "energy_above_hull_meV_per_atom": 73, "magnetic_order": "ferromagnetic", "kind_of_order_is_decided_in_this_method": false}, "notes_on_the_results": {"notes": ["The remaining notes are on the crystal's structure and ground state.", "The magnetic order is undecided, since the lowest states are too close to rank with confidence.", "The ground state's Fermi level lies about 0.3 eV below a gap of about 0.6 eV, with 1 hole between them for every 12 atoms."]}, "run_times": {"this_property": ["Our DFT code, r²SCAN+rVV10 single point with Bader charges (12 atoms, 250 k-points, spin-polarised): 3.8 min on 16 vCPUs (Intel Xeon)."]}}